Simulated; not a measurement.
{"step": "AlH(CH3)2F* + RuF4* → Ru(CH3)F4* + AlH(CH3)F*", "face": "RuAl(110)", "about": "Part of a network of reactions for the thermal atomic layer deposition of RuAl on itself. The slab was cut from the crystal at rev-vdW-DF2's lattice (a = 2.993 Å), and is 6.3 Å thick, with its lowest 50% of atoms held and Al and Ru outermost. In rev-vdW-DF2 its surface energy is 42% above that of the lowest face that was tried, (100), at chemical potentials midway between those of the film's equilibria with its two neighbouring solids. In rev-vdW-DF2's tests of this slab with Cl, CO and an adatom, a finer k-mesh than the energies' moved an energy of adsorption by up to 0.007 eV (0.4%), a wider cell (where the site was the same) by 0.01 eV (0.6%), and more held layers by 0.05 eV (2.7%), where the percentages are of those energies' mean size. The clean slab has no moment in rev-vdW-DF2, but r²SCAN+rVV10 has a magnetic state that is 1 meV an atom lower, which isn't used.", "method": "Plane-wave PAW DFT in our DFT code. rev-vdW-DF2 made the structures and vibrations, from starts that learned potentials proposed, and r²SCAN+rVV10, optB88-vdW and RPBE are single points on those structures. optB88-vdW is close kin to rev-vdW-DF2, so their agreement shows little, and RPBE has no dispersion, so it binds large fragments too weakly. A star marks what is adsorbed. Each fragment is alone in its cell on a clean face, where a film that grows is crowded and rough. Energies are electronic, with no zero-point energy unless they say so. The slab is Al32Ru32, with its lowest 32 atoms held, in a cell of 1.01 nm² by 25 Å, with a dipole correction. Its k-mesh is 2×2 shifted for structures and 3×3 for energies, which are extrapolated from a Gaussian smearing of 0.2 eV. Each energy had a search for lower electronic states. rev-vdW-DF2's also tested for a magnet, and the other methods have spin only where it found one. Wavenumbers are with the slab held still, so by the reduced mass the stretch of a bond to one of its atoms is too low, by up to about half where that atom is much the lighter. Reactants and products are each at their lowest found, and apart, from runs that aren't among those timed here. Atoms count as bonded within 1.22 times the sum of their covalent radii plus 0.1 Å, and hollows of different stacking aren't told apart.", "search": "The learned potential PET-MAD began 36 scans and 80 guesses with the bonds half made, and refined the lowest. Another learned potential climbed from 32 copies of the lowest tops. DFT tried 3 of the lowest paths, and a lower one may exist. Moves between sites and conformers are taken to be faster than the step. One calculator jumped between all these structures, which is the likely cause of any warning on its trajectory's energy.", "known_errors": ["Against 15 barriers of small molecules on Ru, Rh, Ir and NiAl, derived from measurements (three are those of functionals that match molecular beams, one of them RPBE), the mean absolute error was 0.41 eV (46% of the mean size) in rev-vdW-DF2, 0.50 (55%) in r²SCAN+rVV10, 0.35 (39%) in optB88-vdW and 0.16 (18%) in RPBE. On average rev-vdW-DF2 put the 7 from the gas 0.56 eV (77%) too low, the 5 splittings on the surface 0.29 eV (31%) too low and the 3 recombinations 0.28 eV (22%) too high. In rev-vdW-DF2, 29 differences between them of over 0.2 eV (0.87 on average) were 58% off, and 86% had the right sign. So rev-vdW-DF2 missed our pass mark (0.2 eV and 25%, with differences under 50% off and 85% right in sign). RPBE met it. Trends between faces are barely tested. No measured case had a halogen, a precursor or a large ligand, or was on Mo or a silicide.", "In all 26 whole reactions that were checked against tabulated enthalpies (of metal halides, carbonyls and RuO₄), all four methods put the way from the gaseous precursor to the film too far uphill, by a mean 1.6 to 1.9 eV a molecule (47% to 57% of the mean size). Their spread doesn't show this error, and how it's shared among the steps is unknown.", "A random 162 steps were searched again on PET-MAD alone, about three times as hard and from another seed. In rev-vdW-DF2 its top was over 0.1 eV lower (about 14% of a typical barrier) in 24, and that much higher in 11. Only 10 of the lower ones were converged saddles that lead to the products, and those were at most 0.5 eV lower.", "As a test of the program alone, VASP made r²SCAN+rVV10 single points on the same structures for 1099 steps of smaller fragments without spin. Its barriers differed from our DFT code's by a mean 0.004 eV (0.6% of their mean size), and by at most 0.03."], "outcome": "On the lowest proposed path DFT couldn't converge this step's saddle, so the barrier is only an estimate, which may be too high or too low. The top is no stationary point: DFT relaxed it with its reacting coordinates held where PET-MAD's path was highest, and with springs on any other bond within the adsorbate that was about to part. ", "reaction_energy_eV": {"rev-vdW-DF2": -0.45, "r²SCAN+rVV10": -0.47, "optB88-vdW": -0.48, "RPBE": -0.53, "range": "0.08 eV, 17% of their mean size (0.03 eV without RPBE)", "signs": "agree"}, "in_rev-vdW-DF2": {"apart": {"AlH(CH3)2F*": "Al to 1 Al and 2 Ru; C to 1 Ru; F to 1 Al; H to 1 Al and 2 Ru", "RuF4*": "Ru to 4 Al and 1 Ru; F to 1 Al (×4)", "AlH(CH3)F*": "Al to 2 Al and 2 Ru; F to 1 Al; H to 1 Ru", "Ru(CH3)F4*": "Ru to 2 Al and 1 Ru; F to 1 Al (×4)"}, "at_the_top": {"bonds_to_the_slab_Å": {"Al1–Ru(s)": [2.53, 2.88], "Al1–Al(s)": [2.84], "F10–Al(s)": [2.01], "H11–Ru(s)": [1.66], "Ru12–Ru(s)": [2.37], "Ru12–Al(s)": [3.12], "F13–Al(s)": [1.78], "F14–Al(s)": [1.88], "F15–Al(s)": [1.81], "F16–Al(s)": [1.87]}, "own_bonds_Å": {"Al1–C2": 2.49, "Al1–C6": 1.97, "Al1–F10": 1.81, "Al1–H11": 1.9, "C2–Ru12": 2.51, "Ru12–F13": 2.27, "Ru12–F14": 2.06, "Ru12–F15": 2.16, "Ru12–F16": 2.09}, "bader_charge_e": -2.22, "bader_charges_e": {"Al1": 2.15, "C2": -0.25, "C6": -0.69, "F10": -0.94, "Ru12": 1.01, "F13": -0.83, "F14": -0.78, "F15": -0.82, "F16": -0.79}, "work_function_eV": {"clean": 4.91, "with_it": 4.83}, "d_band_centre_of_the_bonded_atoms_when_clean_eV": -0.83, "largest_move_of_a_slab_atom_Å": 0.36, "structure_Å": "Al1 0.00 0.00 2.25; C2 -1.47 -1.77 3.21; H3 -1.42 -1.44 2.15; H4 -2.18 -1.23 3.83; H5 -0.60 -2.25 3.64; C6 -0.35 0.89 3.97; H7 -1.38 1.30 3.99; H8 0.34 1.75 4.06; H9 -0.22 0.25 4.85; F10 1.30 -1.26 2.17; H11 1.17 1.35 1.62; Ru12 -2.81 -3.53 2.04; F13 -0.57 -3.73 1.82; F14 -4.85 -3.90 2.13; F15 -3.73 -1.58 1.93; F16 -2.33 -5.56 2.12; Al(s) 1.46 -1.27 0.17; Ru(s) -1.18 -1.25 -0.06; Ru(s) 0.56 1.20 0.09; Al(s) -5.43 -3.79 0.35; Ru(s) -2.86 -3.64 -0.33; Al(s) -0.13 -3.72 0.09; Al(s) -3.79 -1.11 0.19; Al(s) -2.06 -6.13 0.35"}}, "notes_on_the_results": {"doubts": ["RuF4* has a moment, but r²SCAN+rVV10 would make the whole slab a magnet. So that method ran without spin, and its energy includes rev-vdW-DF2's change with spin, of -0.00 eV."]}, "run_times": ["a search for a fragment's poses with the learned potential PET-MAD (75 atoms): 470 s on 16 vCPUs (Intel Xeon).", "a search for a step's saddles with the learned potential PET-MAD (80 atoms): 4,340 s on 16 vCPUs (Intel Xeon).", "rev-vdW-DF2 search for a saddle and its ends in our DFT code, with the learned potential PET-MAD choosing the steps (80 atoms): 1,355 s on 16 vCPUs (AMD EPYC).", "rev-vdW-DF2 relaxation of a slab in our DFT code (64 atoms): 22 s on 16 vCPUs (AMD EPYC).", "rev-vdW-DF2 single point on a slab in our DFT code, with a search for lower electronic states, 3 runs (64 to 80 atoms): 15 to 615 s each on 16 vCPUs (AMD EPYC, Intel Xeon).", "r²SCAN+rVV10 single point on a slab in our DFT code, with a search for lower electronic states, 2 runs (64 to 80 atoms): 117 to 202 s each on 16 vCPUs (AMD EPYC, Intel Xeon).", "optB88-vdW single point on a slab in our DFT code, with a search for lower electronic states, 2 runs (64 to 80 atoms): 29 to 83 s each on 16 vCPUs (AMD EPYC, Intel Xeon).", "RPBE single point on a slab in our DFT code, with a search for lower electronic states, 2 runs (64 to 80 atoms): 24 to 61 s each on 16 vCPUs (AMD EPYC, Intel Xeon).", "searches for saddles and their ends with a learned potential, and not DFT (80 atoms): 13 s on one shared H100.", "rev-vdW-DF2 force constants of an adsorbate by finite differences in our DFT code, 3 runs (80 atoms): 389 to 522 s each on 16 vCPUs (AMD EPYC, Intel Xeon)."]}